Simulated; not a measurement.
{"formula": "La8As3PSe4", "space_group": "R-3m", "property": "Bader charges", "method": {"name": "r²SCAN+rVV10, with Bader's analysis of the density", "program": "our DFT code", "known_error": "In our tests on over 100 crystals, our DFT code's and VASP's mean charges of an element differed by 0.01 e in the median, and by about 0.3 e at most, in perchlorates, where our DFT code's match a calculation with all the electrons."}, "notes": ["A Bader charge is not an oxidation state: in a salt it's usually smaller, and in an alloy it also counts how the atoms share the space.", "Our own script averages the atoms' charges, and gives any maximum of the density on a bond between two like atoms of a non-metal or metalloid to those atoms.", "Electrons between the atoms, as in an electride, count as an atom's unless the density has a maximum there."], "values": {"mean_charges_e": {"La": 1.62, "As": -1.78, "P": -1.86, "Se": -1.44}, "mean_basin_volumes_Å3": {"La": 23.1, "As": 34.5, "P": 32.8, "Se": 33.9}}, "structure": {"cell": {"a": 8.638, "c": 21.212}, "sites": [["La", "6c", 0, 0, 0.2473], ["La", "18h", 0.1648, 0.8352, 0.5797], ["As", "9d", 0.5, 0, 0.5], ["P", "3b", 0, 0, 0.5], ["Se", "3a", 0, 0, 0], ["Se", "9e", 0.5, 0, 0]], "relaxed_in": "r²SCAN+rVV10", "starting_structure": "a calculated one from the Alexandria database"}, "ground_state": {"method": "r²SCAN+rVV10", "program": "our DFT code", "energy_above_hull_meV_per_atom": 1, "magnetic_order": "none"}, "run_times": {"this_property": ["Our DFT code, r²SCAN+rVV10 single point with Bader charges (16 atoms, 8×8×8 k-mesh): 38 s on 16 vCPUs (AMD EPYC)."]}}